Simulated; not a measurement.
{"formula": "Cu2Si", "space_group": "Cm", "property": "electric field gradients and quadrupole couplings", "method": {"name": "r²SCAN", "program": "dft", "known_error": "In our tests on 74 crystals, 83 quadrupole couplings of various elements lay typically 10% from the measured ones, and within 25% four times in five, though small ones can be far off."}, "notes": ["The gradients are for atoms at rest. Vzz is the tensor's principal value of largest size. A coupling is the size of eQVzz/h, for the isotope's tabulated quadrupole moment Q (Stone, IAEA, INDC(NDS)-0833, 2021). A site's number counts its element's sites in the structure's order."], "caution": "Some of these results are doubtful; see the notes after them.", "structure": {"cell": {"a": 9.198, "b": 2.671, "c": 6.014, "beta": 99.91}, "sites": [["Cu", "2a", 0, 0, 0], ["Cu", "2a", 0.0705, 0, 0.5927], ["Cu", "2a", 0.347, 0, 0.6632], ["Cu", "2a", 0.6934, 0, 0.2985], ["Si", "2a", 0.4183, 0, 0.2974], ["Si", "2a", 0.7135, 0, 0.8972]], "relaxed_in": "r²SCAN", "starting_structure": "a calculated one from the Alexandria database"}, "values": {"sites": {"Cu1": {"Vzz_1e21_V_per_m2": -2.06, "asymmetry": 0.98, "isotope": "63Cu", "quadrupole_coupling_size_MHz": 11.0, "highest_NQR_line_MHz": 6.29}, "Cu2": {"Vzz_1e21_V_per_m2": 2.83, "asymmetry": 0.89, "Vzz_axis": "at 34° to its shortest bond (to Si)", "isotope": "63Cu", "quadrupole_coupling_size_MHz": 15.0, "highest_NQR_line_MHz": 8.45}, "Cu3": {"Vzz_1e21_V_per_m2": 1.77, "asymmetry": 0.8, "Vzz_axis": "towards a neighbouring Si", "isotope": "63Cu", "quadrupole_coupling_size_MHz": 9.41, "highest_NQR_line_MHz": 5.18}, "Cu4": {"Vzz_1e21_V_per_m2": 1.78, "asymmetry": 0.83, "Vzz_axis": "along a (towards a neighbouring Si)", "isotope": "63Cu", "quadrupole_coupling_size_MHz": 9.45, "highest_NQR_line_MHz": 5.24}, "Si1": {"Vzz_1e21_V_per_m2": 2.58, "asymmetry": 0.87}, "Si2": {"Vzz_1e21_V_per_m2": -2.78, "asymmetry": 0.18}}}, "ground_state": {"method": "r²SCAN", "program": "dft", "energy_above_hull_meV_per_atom": 124, "magnetic_order": "none"}, "notes_on_the_results": {"notes": ["By Löwdin's projections, Cu1's d orbitals hold 9.71 electrons, and dxy + dx²−y² − (dxz + dyz)/2 − dz² is −0.05, with z along the axis of Vzz; Cu2's d orbitals hold 9.72 electrons, and dxy + dx²−y² − (dxz + dyz)/2 − dz² is +0.07, with z along the axis of Vzz; Cu4's d orbitals hold 9.73 electrons, and dxy + dx²−y² − (dxz + dyz)/2 − dz² is +0.05, with z along the axis of Vzz. These counts move charge from anions to cations, so they compare only between sites with like neighbours, and to about 0.03 electron. A positive imbalance makes Vzz more positive, but uneven p orbitals, which aren't counted, often outweigh it.", "At Si1 and Si2, a coarser mesh of k-points may change the gradient by up to a quarter, or by 0.04 × 10²¹ V/m² where it is small.", "Where the asymmetry is near 1, Vzz's sign and axis say little.", "The remaining notes are on the crystal's structure and ground state.", "Another structure of this formula, one from Alexandria in space group P-62m, lies 28 meV per atom below the crystal."]}, "run_times": {"this_property": ["r²SCAN single point with electric field gradients, 2 runs (6 atoms): 36 s (2,880 k-points) and 2.1 min (5,400 k-points) on 16 vCPUs (Intel Xeon).", "r²SCAN single point (6 atoms, 1,296 k-points): 1.7 min on 4 vCPUs (Intel Xeon).", "Together these used 50 vCPU-minutes."]}}